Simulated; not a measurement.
{"formula": "GdS2", "space_group": "P2_1/c", "property": "Bader charges", "method": {"name": "r²SCAN, with Bader's analysis of the density", "program": "our DFT code", "known_error": "In our tests on over 100 crystals, our DFT code's and VASP's mean charges of an element differed by 0.01 e in the median, and by about 0.3 e at most, in perchlorates, where our DFT code's match a calculation with all the electrons."}, "notes": ["Sites are numbered by element in the order of the structure's list, and are given only where an element's atoms differ by 0.05 e or more.", "A Bader charge is not an oxidation state: in a salt it's usually smaller, and in an alloy it also counts how the atoms share the space.", "Our own script averages the atoms' charges, and gives any maximum of the density on a bond between two like atoms of a non-metal or metalloid to those atoms.", "The remaining notes are on the crystal's structure and ground state.", "r²SCAN can choose the wrong magnetic order, or give one to a crystal that really has none."], "values": {"mean_charges_e": {"Gd": 1.93, "S": -0.97}, "charges_of_unlike_sites_e": {"S1": -1.28, "S2": -0.65}, "mean_basin_volumes_Å3": {"Gd": 16.0, "S": 23.1}}, "structure": {"cell": {"a": 7.956, "b": 3.952, "c": 7.915, "beta": 90.15}, "sites": [["Gd", "4e", 0.2243, 0.2112, 0.3706], ["S", "4e", 0.1321, 0.7377, 0.1257], ["S", "4e", 0.4967, 0.6584, 0.3906]], "relaxed_in": "r²SCAN", "starting_structure": "a calculated one from the Materials Project"}, "ground_state": {"method": "r²SCAN", "program": "our DFT code", "energy_above_hull_meV_per_atom": 5, "magnetic_order": "antiferromagnetic"}, "notes_on_the_results": {"notes": ["The remaining notes are on the crystal's structure and ground state.", "At its size, the gap in r²SCAN is typically 20 to 40% too narrow, by our tests, and can be under half the real one."]}, "run_times": {"this_property": ["Our DFT code, r²SCAN single point with Bader charges (12 atoms, 168 k-points, spin-polarised): 71 s on 16 vCPUs (AMD EPYC)."]}}